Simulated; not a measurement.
{"formula": "NbCuGe2", "space_group": "P4/nmm", "property": "relaxed structure and formation energy", "method": {"name": "r²SCAN", "program": "dft", "known_error": "On alloys and other crystals with few anions or none in our tests, it missed measured formation enthalpies by 0.05 eV per atom and volumes by 1.5% on average. Its competing phases and elements may have used any of our builds. Put on one zero, their energies agreed within 0.13 meV per atom in nine of ten, but about one magnetic run in fifty ended in another state."}, "notes": ["A learned potential took the relaxation's first steps, and DFT finished it. No distortion of lower symmetry was looked for, except any that an order of spins or orbitals brings, so the crystal may be unstable against one.", "The hull is built from a list of measured and predicted phases of these elements, in the same method. Most of those were relaxed by a learned potential and then loosely by DFT, which in a few left the potential's cell as it was.", "In our tests the cohesive energies of 22 transition metals missed by 0.4 eV per atom on average, and a compound carries its elements' errors in proportion.", "The states at the Fermi level are averaged over about 0.1 eV.", "A label such as Ge1 counts that element's sites, in the structure's order.", "The formation energy is relative to bcc Nb, fcc Cu and diamond Ge.", "Our list of phases has no other structure of this formula, so none was compared."], "values": {"formation_energy_eV_per_atom": -0.281, "energy_above_hull_meV_per_atom": 0, "cohesive_energy_eV_per_atom": 4.8, "band_gap_eV": 0.0, "states_at_fermi_level_per_eV_per_atom": 0.26, "unenhanced_sommerfeld_coefficient_mJ_per_K2_per_mol_of_atoms": 0.61, "density_g_per_cm3": 8.27, "volume_Å3_per_atom": 15.15, "magnetic_order": "none", "dimensions_of_bonding": 3, "is_polar": false, "nearest_neighbours_Å": {"Cu–Ge": 2.46, "Ge–Ge": 2.6, "Nb–Ge": 2.72}, "neighbours": {"Nb": "8 Ge (4 at 2.72 and 4 at 2.75 Å) and 4 Cu at 3.06 Å [distorted cuboctahedron]", "Cu": "4 Ge at 2.46 Å, 4 Cu at 2.60 Å and 4 Nb at 3.06 Å [cuboctahedron]", "Ge1": "4 Ge at 2.60 Å and 4 Nb at 2.75 Å", "Ge2": "4 Cu at 2.46 Å and 4 Nb at 2.72 Å"}, "shortest_distances_of_other_pairs_Å": {"Nb–Nb": 3.68}, "lowest_mixture_of_other_formulas": [{"formula": "NbCuGe", "space_group": "P4/nmm", "share_of_atoms": 0.75, "formation_energy_eV_per_atom": -0.344, "structure_is_from": "OQMD"}, {"formula": "Ge", "share_of_atoms": 0.25}], "energy_above_that_mixture_meV_per_atom": -23}, "structure": {"origin_choice": 2, "cell": {"a": 3.676, "c": 8.969}, "sites": [["Nb", "2c", 0.25, 0.25, 0.2722], ["Cu", "2a", 0.75, 0.25, 0], ["Ge", "2b", 0.75, 0.25, 0.5], ["Ge", "2c", 0.25, 0.25, 0.8176]], "relaxed_in": "r²SCAN", "before_relaxation": {"source": "a calculated one, made by putting other elements into a structure from the Materials Project or the Crystallography Open Database and relaxing it with the learned potential PET-OMat", "space_group": "P4/nmm", "origin_choice": 2, "cell": {"a": 3.69, "c": 9.155}, "sites": [["Nb", "2c", 0.25, 0.25, 0.2755], ["Cu", "2a", 0.75, 0.25, 0], ["Ge", "2b", 0.75, 0.25, 0.5], ["Ge", "2c", 0.25, 0.25, 0.8147]]}}, "notes_on_the_results": {"notes": ["The relaxed crystal is itself among the listed phases, one from Alexandria.", "No lower state came from starting with parallel spins.", "It has no gap, as the valence and conduction bands overlap, by at least 0.60 eV."]}, "run_times": {"relaxation_and_ground_state": ["The learned potential PET-MAD, first guess at the structure, which DFT may not use (8 atoms): 13 s on 4 vCPUs (AMD EPYC).", "r²SCAN single point, 5 runs (8 atoms): from 8 s (256 k-points, light settings) to 14 s (726 k-points) on 4 vCPUs (AMD EPYC), summing to 57 s.", "r²SCAN relaxation (8 atoms, 294 k-points, 5 steps): 12 s on 4 vCPUs (AMD EPYC).", "r²SCAN single point with band energies, 3 runs (8 atoms, 384 k-points): from 8 s (bands at 13 k-points) to 16 s (bands at 178 k-points) on 4 vCPUs (AMD EPYC), summing to 34 s.", "r²SCAN single point with band energies (8 atoms, 384 k-points, bands at 546 k-points): 11 s on 16 vCPUs (AMD EPYC).", "Together these used 11 vCPU-minutes."]}}